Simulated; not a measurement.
{"formula": "Ba3ScNp2O9", "space_group": "Cm", "property": "Bader charges", "method": {"name": "r²SCAN+U (U = 1 eV on Np), with Bader's analysis of the density", "program": "our DFT code", "known_error": "In our tests on over 100 crystals, our DFT code's and VASP's mean charges of an element differed by 0.01 e in the median, and by about 0.3 e at most, in perchlorates, where our DFT code's match a calculation with all the electrons."}, "notes": ["Sites are numbered by element in the order of the structure's list, and are given only where an element's atoms differ by 0.05 e or more.", "A Bader charge is not an oxidation state: in a salt it's usually smaller, and in an alloy it also counts how the atoms share the space.", "Our own script averages the atoms' charges, and gives any maximum of the density on a bond between two like atoms of a non-metal or metalloid to those atoms.", "The values leave out spin–orbit coupling.", "The remaining notes are on the crystal's structure and ground state.", "The ground state's moments on neptunium are the spins alone, without the orbital moments that spin–orbit coupling brings. The real moments on neptunium, and their order, may be quite different, or they may vanish.", "With spin–orbit coupling a gap in r²SCAN+U is usually too narrow, so it needn't be nearer the real one than the gap without.", "r²SCAN+U can choose the wrong magnetic order, or give one to a crystal that really has none.", "With a U, an order of the f orbitals can distort a crystal far more than it really does."], "values": {"mean_charges_e": {"Ba": 1.59, "Sc": 2.1, "Np": 2.54, "O": -1.33}, "charges_of_unlike_sites_e": {"Np1": 2.45, "Np2": 2.63, "O1": -1.28, "O2": -1.28, "O3": -1.38, "O4": -1.36, "O5": -1.33, "O6": -1.3}, "mean_basin_volumes_Å3": {"Ba": 23.8, "Sc": 8.4, "Np": 15.1, "O": 14.5}}, "structure": {"cell": {"a": 10.553, "b": 6.076, "c": 7.491, "beta": 90.41}, "sites": [["Ba", "2a", 0, 0, 0], ["Ba", "2a", 0.3306, 0, 0.3097], ["Ba", "2a", 0.6643, 0, 0.655], ["Sc", "2a", 0.6637, 0, 0.1571], ["Np", "2a", 0.0009, 0, 0.4801], ["Np", "2a", 0.3328, 0, 0.8293], ["O", "2a", 0.1872, 0, 0.6349], ["O", "2a", 0.4855, 0, 0.006], ["O", "2a", 0.8268, 0, 0.3141], ["O", "4b", 0.0829, 0.2549, 0.3129], ["O", "4b", 0.2354, 0.2514, 0.9783], ["O", "4b", 0.432, 0.2459, 0.6744]], "relaxed_in": "r²SCAN+U (U = 1 eV on Np)", "starting_structure": "a calculated one from the Alexandria database"}, "ground_state": {"method": "r²SCAN+U", "program": "our DFT code", "energy_above_hull_meV_per_atom": 23, "magnetic_order": "antiferromagnetic"}, "notes_on_the_results": {"notes": ["The remaining notes are on the crystal's structure and ground state.", "The crystal's relaxation began in space group P-3m1 with 15 atoms in the primitive cell, and didn't keep that symmetry."]}, "run_times": {"this_property": ["Our DFT code, r²SCAN+U single point with Bader charges (30 atoms, 72 k-points, spin-polarised): 2.2 min on 16 vCPUs (Intel Xeon)."]}}